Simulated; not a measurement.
{"formula": "Rh2NbGe", "space_group": "I4/mmm", "property": "electric field gradients and quadrupole couplings", "method": {"name": "r²SCAN", "program": "dft", "known_error": "In our tests on 74 crystals, 83 quadrupole couplings of various elements lay typically 10% from the measured ones, and within 25% four times in five, though small ones can be far off."}, "notes": ["The gradients are for atoms at rest. Vzz is the tensor's principal value of largest size. A coupling is the size of eQVzz/h, for the isotope's tabulated quadrupole moment Q (Stone, IAEA, INDC(NDS)-0833, 2021)."], "caution": "Some of these results are doubtful; see the notes after them.", "structure": {"cell": {"a": 3.909, "c": 7.715}, "sites": [["Rh", "4d", 0, 0.5, 0.25], ["Nb", "2a", 0, 0, 0], ["Ge", "2b", 0, 0, 0.5]], "relaxed_in": "r²SCAN", "starting_structure": "a calculated one from the Alexandria database"}, "values": {"sites": {"Rh": {"Vzz_1e21_V_per_m2": 1.58, "asymmetry": 0.0}, "Nb": {"Vzz_1e21_V_per_m2": 0.14, "asymmetry": 0.0, "Vzz_axis": "along c", "isotope": "93Nb", "quadrupole_coupling_size_MHz": 1.08, "highest_NQR_line_MHz": 0.18}, "Ge": {"Vzz_1e21_V_per_m2": 8.8, "asymmetry": 0.0, "isotope": "73Ge", "quadrupole_coupling_size_MHz": 41.7, "highest_NQR_line_MHz": 6.95}}}, "ground_state": {"method": "r²SCAN", "program": "dft", "energy_above_hull_meV_per_atom": 67, "magnetic_order": "none"}, "notes_on_the_results": {"notes": ["At Nb, a coarser mesh of k-points changes the gradient by 9%.", "By Löwdin's projections, Nb's d orbitals hold 4.20 electrons, and dxy + dx²−y² − (dxz + dyz)/2 − dz² is +0.24, with z along the axis of Vzz. These counts move charge from anions to cations, so they compare only between sites with like neighbours, and to about 0.03 electron. A positive imbalance makes Vzz more positive, but uneven p orbitals, which aren't counted, often outweigh it.", "At Rh and Ge, a coarser mesh of k-points may change the gradient by up to a quarter, or by 0.04 × 10²¹ V/m² where it is small."]}, "run_times": {"this_property": ["r²SCAN single point with electric field gradients (4 atoms, 18,000 k-points): 20 s on 16 vCPUs (AMD EPYC).", "r²SCAN single point with electric field gradients (4 atoms, 6,615 k-points): 31 s on 4 vCPUs (Intel Xeon).", "r²SCAN single point (4 atoms, 3,456 k-points): 22 s on 4 vCPUs (AMD EPYC).", "Together these used 8.9 vCPU-minutes."]}}